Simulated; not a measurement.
{"material": "amorphous Al₅₁Si₂₉B₂₀ oxynitride with 11% N", "family": "silicate glasses and oxynitrides", "design": {"base": "Al", "second": "B", "second_percent": 20, "third": "Si", "third_percent": 29, "fourth": null, "fourth_percent": 0, "nitrogen": 11}, "nominal_atomic_percent": {"Al": 19.93, "B": 7.81, "N": 6.7, "O": 54.22, "Si": 11.33}, "method": "One cell of this glass, which learned potentials quenched from the melt and DFT then relaxed. One cell's values scatter about the glass's. Springs kept the hot anions from pairing. So fast a quench leaves more disorder than a real glass has, and the composition may really crystallise or unmix. VASP then calculated the cells in r²SCAN+rVV10 at one k-point, without spin. A cell counts as relaxed if no force is over 0.15 eV/Å. A learned potential proposes how the ions follow a strain or a field, and directions in which it slides are pinned. That can leave one cell's modulus a fifth too high. The moduli are Voigt's averages, an upper bound. Neighbours are counted within 1.32 times the cation's usual distance to its three nearest anions, and their means are over the cations. The mean bond length averages each kind of bond's median. The formation energy is from the elements' crystals and molecules, whose runs had their own cutoff and k-meshes, with no correction. The electrons' responses are plain r²SCAN's. The spectrum is of independent electrons on a finer mesh, with the empty bands raised by HSE06's shift. Tauc's line is fitted where α is 30,000 to 200,000 per cm, and no gap is given where it ends well below the cells' lowest transitions. The index is at 633 nm, from ε∞ in a finite field, with that spectrum's dispersion.", "check_against_measurements": {"summary": "Against measurements on dense films and bulk glasses of oxides and oxynitrides, this method's mean error, and its root-mean-square error in a change, were: density 1% low and 5% (45 cases); Young's modulus 18% low and 21% (29 cases); index 1% high and 3% (34 cases); dielectric constant κ 3% low and 37% (76 cases); Tauc gap 13% low and 23% (31 cases, and 1 with no value). Over amorphous materials of all sorts, they were 1% high and 2% for 50 bond lengths, and 1% high and 13% for 53 coordination numbers. No formation energy or thermal conductivity was compared.", "properties": {"density": {"bar": "met", "least_change_taken_as_resolved": "12%"}, "Young's modulus": {"bar": "missed, with an error in a change of 21% (23% among films), against a bar of 11% and 64% for predicting no change", "least_change_taken_as_resolved": "26%"}, "refractive index": {"bar": "missed, with an error in a change of 4.1% among films, against a bar of 3.5% and 19% for predicting no change", "least_change_taken_as_resolved": "7%"}, "dielectric constant κ": {"bar": "missed, with an error in a change of 37% (45% among films), against a bar of 15% and 90% for predicting no change", "least_change_taken_as_resolved": "57%"}, "Tauc gap": {"bar": "missed, with an error in a change of 23%, against a bar of 9% and 39% for predicting no change", "least_change_taken_as_resolved": "26%"}, "mean bond length": {"bar": "missed, with an error in a change of 2.7% among films, against a bar of 2% and 22% for predicting no change", "least_change_taken_as_resolved": "4%"}, "mean coordination number": {"bar": "missed, with an error in a change of 13% (15% among films), against a bar of 10% and 69% for predicting no change", "least_change_taken_as_resolved": "17%"}}}, "caution": "Some of these results are doubtful; see the notes after them.", "atoms_in_the_cell": {"Al": 20, "B": 9, "N": 7, "O": 55, "Si": 11}, "density_g_per_cm3": 2.674, "youngs_modulus_gpa": 102.483, "mean_coordination": 3.9, "mean_bond_length_angstrom": 1.69, "formation_energy_ev_per_atom": -2.702, "bulk_modulus_gpa": 68.348, "shear_modulus_gpa": 40.99, "failures": [], "structure_from_the_learned_potential": {"cubic_cell_side_angstrom": 10.62, "positions_angstrom": {"Al": [[5.353, 2.181, 8.006], [8.135, 3.946, 5.104], [6.166, 3.847, 10.425], [0.485, 10.457, 9.625], [7.824, 9.816, 3.101], [8.317, 10.027, 8.731], [7.363, 1.08, 5.68], [2.533, 5.958, 3.171], [7.199, 7.476, 1.002], [9.524, 7.377, 4.498], [5.009, 5.514, 1.454], [0.001, 7.452, 9.893], [1.126, 0.959, 5.852], [6.658, 6.833, 3.704], [7.974, 3.686, 8.408], [1.401, 5.412, 8.154], [9.343, 2.271, 3.377], [7.372, 8.599, 5.976], [4.121, 8.356, 1.879], [9.703, 6.303, 7.082]], "B": [[2.564, 8.622, 10.245], [3.314, 2.243, 1.225], [1.855, 2.424, 9.786], [8.703, 5.4, 0.039], [9.492, 0.686, 7.215], [10.476, 3.444, 8.432], [1.623, 2.008, 3.189], [0.089, 4.826, 4.508], [7.302, 10.203, 0.779]], "N": [[6.719, 0.203, 1.945], [2.649, 3.014, 0.167], [7.477, 5.202, 3.89], [10.016, 10.56, 8.257], [4.749, 4.916, 10.373], [5.671, 7.152, 2.088], [1.344, 8.856, 9.846]], "O": [[1.618, 1.908, 4.487], [7.713, 3.83, 6.728], [3.539, 8.098, 5.82], [3.222, 5.208, 1.701], [3.711, 8.387, 0.144], [4.273, 3.505, 7.896], [2.318, 4.927, 6.769], [5.176, 1.533, 3.703], [3.911, 0.167, 5.467], [9.405, 2.764, 8.778], [6.578, 2.76, 9.086], [1.077, 9.896, 2.26], [10.448, 4.575, 7.64], [8.704, 3.34, 2.121], [4.434, 0.936, 8.724], [0.38, 1.882, 2.488], [6.255, 4.184, 1.665], [0.28, 7.885, 3.696], [2.981, 9.711, 7.723], [2.504, 7.663, 2.48], [7.986, 9.023, 1.307], [8.2, 5.883, 1.335], [6.017, 7.525, 5.241], [7.334, 10.495, 10.102], [1.493, 9.89, 5.536], [2.109, 5.563, 9.758], [4.55, 1.685, 1.105], [10.107, 5.841, 5.299], [0.147, 7.589, 1.102], [8.044, 0.657, 7.246], [2.225, 1.497, 7.109], [3.997, 6.176, 4.098], [10.22, 0.402, 0.408], [7.176, 8.748, 7.764], [7.817, 4.535, 10.061], [9.018, 8.297, 9.373], [1.18, 5.056, 3.767], [7.937, 2.237, 4.503], [1.933, 0.994, 9.577], [6.738, 7.223, 9.983], [7.33, 10.072, 4.917], [3.903, 3.163, 5.359], [9.809, 5.821, 10.134], [2.751, 2.133, 2.459], [8.132, 6.189, 7.915], [9.277, 0.329, 2.997], [10.048, 1.251, 6.11], [8.051, 7.986, 3.619], [5.778, 1.669, 6.285], [4.246, 9.961, 2.469], [1.129, 3.193, 8.934], [8.966, 7.832, 6.081], [9.915, 3.701, 4.475], [0.425, 6.915, 8.09], [4.74, 5.61, 6.459]], "Si": [[2.967, 0.629, 8.229], [7.713, 4.556, 2.357], [5.16, 0.67, 2.308], [4.51, 1.657, 5.167], [4.483, 6.849, 5.483], [2.951, 9.584, 6.088], [3.767, 4.268, 6.607], [0.931, 8.258, 2.296], [10.547, 0.347, 1.937], [7.713, 7.49, 8.752], [3.12, 4.694, 0.019]]}}, "structure_relaxed_by_dft": {"cubic_cell_side_angstrom": 10.611, "positions_angstrom": {"Al": [[5.349, 2.165, 8.002], [8.122, 3.935, 5.104], [6.163, 3.851, 10.415], [0.487, 10.443, 9.619], [7.816, 9.808, 3.103], [8.308, 10.026, 8.721], [7.352, 1.078, 5.685], [2.538, 5.941, 3.175], [7.197, 7.47, 1.01], [9.509, 7.384, 4.498], [5.004, 5.504, 1.462], [0.012, 7.445, 9.881], [1.123, 0.969, 5.836], [6.645, 6.819, 3.714], [7.963, 3.677, 8.404], [1.389, 5.409, 8.146], [9.338, 2.261, 3.383], [7.355, 8.597, 5.977], [4.122, 8.344, 1.876], [9.689, 6.315, 7.068]], "B": [[2.564, 8.585, 10.226], [3.319, 2.257, 1.208], [1.856, 2.444, 9.766], [8.71, 5.39, 0.038], [9.492, 0.688, 7.215], [10.463, 3.445, 8.403], [1.63, 2.022, 3.181], [0.091, 4.82, 4.513], [7.3, 10.217, 0.784]], "N": [[6.743, 0.246, 1.948], [2.655, 3.028, 0.149], [7.474, 5.193, 3.889], [10.014, 10.548, 8.248], [4.754, 4.928, 10.363], [5.668, 7.144, 2.098], [1.349, 8.849, 9.828]], "O": [[1.626, 1.919, 4.482], [7.684, 3.819, 6.726], [3.524, 8.08, 5.82], [3.215, 5.211, 1.695], [3.709, 8.34, 0.142], [4.244, 3.472, 7.899], [2.311, 4.927, 6.76], [5.166, 1.537, 3.695], [3.909, 0.149, 5.448], [9.395, 2.754, 8.751], [6.564, 2.759, 9.084], [1.1, 9.89, 2.262], [10.428, 4.58, 7.614], [8.706, 3.332, 2.125], [4.428, 0.922, 8.721], [0.379, 1.879, 2.489], [6.258, 4.177, 1.654], [0.269, 7.887, 3.691], [2.959, 9.701, 7.714], [2.513, 7.654, 2.499], [7.966, 9.018, 1.319], [8.196, 5.88, 1.334], [6.012, 7.508, 5.256], [7.33, 10.496, 10.094], [1.476, 9.886, 5.525], [2.107, 5.581, 9.744], [4.557, 1.696, 1.09], [10.09, 5.845, 5.293], [0.169, 7.576, 1.097], [8.032, 0.66, 7.253], [2.225, 1.499, 7.093], [4.0, 6.151, 4.112], [10.217, 0.386, 0.411], [7.163, 8.748, 7.763], [7.817, 4.531, 10.047], [9.015, 8.293, 9.367], [1.185, 5.046, 3.771], [7.925, 2.229, 4.503], [1.926, 1.004, 9.563], [6.735, 7.217, 9.986], [7.32, 10.066, 4.917], [3.907, 3.165, 5.353], [9.822, 5.808, 10.134], [2.75, 2.147, 2.441], [8.124, 6.189, 7.907], [9.281, 0.314, 3.006], [10.04, 1.262, 6.105], [8.031, 7.981, 3.628], [5.762, 1.653, 6.286], [4.263, 9.958, 2.429], [1.126, 3.216, 8.916], [8.952, 7.837, 6.081], [9.902, 3.693, 4.484], [0.419, 6.913, 8.084], [4.74, 5.596, 6.483]], "Si": [[2.958, 0.63, 8.222], [7.713, 4.549, 2.355], [5.171, 0.685, 2.292], [4.501, 1.648, 5.158], [4.477, 6.832, 5.5], [2.936, 9.57, 6.075], [3.758, 4.255, 6.61], [0.944, 8.252, 2.299], [10.549, 0.341, 1.943], [7.703, 7.489, 8.75], [3.128, 4.708, 0.005]]}}, "notes_on_the_results": {"known_limit": "Over the 6 cells of amorphous Al₅₁Si₂₉B₂₀ oxynitride with 11% N, 4 of the 48 B atoms have only two neighbours. The learned potential's fast quench often leaves such atoms, so boron's coordination here, and the properties that depend on it, needn't be a real glass's."}, "run_times": ["melt and quench on the learned potential PET-MAD-S 1.6 (with VASP's single points, to correct its pressure), 6 runs (97 to 105 atoms): 6,130 to 7,881 s each on 4 vCPUs (AMD EPYC).", "r²SCAN+rVV10 relaxation in VASP, 6 runs (97 to 105 atoms): 225 to 916 s each on 16 vCPUs (AMD EPYC, Intel Xeon).", "r²SCAN response to a field in VASP, 4 runs (97 to 105 atoms): 959 to 2,254 s each on 16 vCPUs (AMD EPYC).", "r²SCAN+rVV10 force constants in VASP, 4 runs (97 to 105 atoms): 491 to 636 s each on 16 vCPUs (AMD EPYC).", "r²SCAN+rVV10 elastic constants in VASP, 6 runs (97 to 105 atoms): 550 to 866 s each on 16 vCPUs (AMD EPYC, Intel Xeon).", "HSE06 levels in VASP, 4 runs (97 to 105 atoms): 87 to 181 s each on 16 vCPUs (AMD EPYC, Intel Xeon).", "r²SCAN optical spectrum in VASP, 4 runs (97 to 105 atoms): 346 to 595 s each on 16 vCPUs (AMD EPYC, Intel Xeon)."]}